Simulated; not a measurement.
{"film": "amorphous Ga₂O₃", "defect": "two H in an oxygen vacancy", "method": "Plane-wave PAW DFT in VASP 6.6.1, with the potentials In_d, Ga_d_GW, Zn, O and H, at 450 eV, in a periodic amorphous cell of about 72 metal atoms, made self-consistent at the one k-point (¼, ¼, ¼). Each run begins with a rough one in PBEsol, which in a charged cell gives a BRMIX warning, as it starts from neutral atoms. Every run is a single point at a structure that r²SCAN relaxed in our DFT code, in a cell that a learned potential had quenched. A defect's structure is a minimum from a search about one site. It needn't be the lowest there, nor its charge the stable one. The cell has one defect for about 100 O, and a uniform background cancels any charge. Its O are matched to the perfect film's by the least movement, which also names any vacant site, and a distance from the defect is from the nearest of that site and its H. r²SCAN and LAK are meta-GGAs, and HSE06 is a screened hybrid. A hyperfine coupling, as ESR or ENDOR sees it, is between the cell's one unpaired electron and a nucleus, with the atoms at rest, scalar relativity and no spin–orbit coupling. It has an isotropic (Fermi contact) part and a dipolar one, and its principal values include both. The core's polarisation is included for O, and left out for the metals. The nuclear g-factors are 5.586 for ¹H, −0.758 for ¹⁷O, 1.231 for ¹¹⁵In, 1.344 for ⁶⁹Ga and 0.350 for ⁶⁷Zn, from PySCF's table. An atom's spin is that within its own sphere, so the atoms' spins add up to less than one, and H's small sphere holds only about 37% of a neutral H atom's. The spread is the share of the atoms over which the spin lies, by the participation ratio of their spins' sizes. The pattern's standard deviation is that in field of all the ESR lines together, resolved splittings included, from the couplings of all the cell's In, Ga and H, taken as those isotopes, over all directions, at a g of 2 and in a much greater field. It isn't one line's width, and where one nucleus gives most of it, ESR may see separate lines. In, Ga and Zn count as bonded to O within 2.65, 2.35 and 2.5 Å, and to H within 2.45, 2.2 and 2.25, and H to O within 1.3.", "film's_making": "The film is modelled by 8 cubic, periodic and stoichiometric cells of 180 atoms, with no surface and no hydrogen of their own. A learned potential cooled each from a melt, at 10 K/ps from 1,900 to 700 K, at no pressure. r²SCAN relaxed the cells to zero pressure, though a cube keeps a shear stress of about 1 GPa, and aged them: it put a vacancy (neutral, and +2) or a proton at each O, or a hydride beside each metal atom, relaxed, undid that and relaxed again, and kept any form that was over 0.04 eV lower with no O–O or metal–metal bond. A wider search can still find lower ones. A sputtered or ALD film isn't made so, and its structure may differ.", "known_errors": "Such a form is almost never the stable one, and many sites have none. Of about 2,100, 99% lay over the mean of the two neighbouring charges in HSE06, and a neutral H atom by 1.7 to 3.2 eV. In eight small radicals in r²SCAN, each element's largest principal values were on average within 3% of those of PySCF with all electrons. In another, whose spin lies in a p orbital of O, r²SCAN's isotropic part there was 50% too large, and HSE06's 4%. At a Zn with spin in its d shell, the core's term that is left out can exceed the isotropic coupling. In six defects' cells in r²SCAN, four k-points moved the largest isotropic coupling by at most 3%, though in three the gap closed, so a larger cell, which wasn't tried, might not hold the electron so. LAK's and HSE06's values are at r²SCAN's structure, and would differ at their own. No second code has repeated a film.", "lab_check": "Against the largest principal values at ten nuclei, of interstitial Zn in ZnSe, H in CaF₂, muonium in MgO and the radicals ZnH, GaO and InO, HSE06's median miss was 5%, with eight within 30%, which passes our bars of 15% and three quarters. r²SCAN's was 5%, and LAK's 6%. But the only Ga and In among them, in GaO and InO, were 46 and 68% too small in HSE06, 30 and 44% in r²SCAN, and 10 and 12% in LAK. We found no measured coupling of a vacancy, or in a film.", "series": "Hyperfine couplings: pairs of H in oxygen vacancies in amorphous Ga₂O₃", "cell": {"name": "cell 8, site 156", "atoms_with_no_defect": "Ga72 O108", "side_Å": 12.96, "film's_density_g/cm³": 5.26}, "charge": "+1", "hydrogen_is": "one H on metal and a hydroxyl", "metals_about_the_vacant_site_in_the_perfect_film": "Ga3", "atoms_within_4_Å_of_the_defect_or_described_below,_by_their_numbers_in_this_cell,_xyz_in_Å": "the vacant site: 0.23 -0.27 0.26; H 179: 0.00 0.00 0.00; H 180: 2.22 0.96 -1.35; O 91: 1.54 0.62 -1.99; Ga 56: -1.33 0.83 -0.17; O 163: 3.22 1.56 0.04; Ga 20: 0.89 -1.39 2.06; O 150: 2.02 0.02 1.67; Ga 14: 1.46 -1.23 -1.77; Ga 21: 1.71 1.69 -3.62; O 158: 2.92 -1.36 -0.63; O 95: -2.39 -0.76 -0.41; O 170: -0.44 -2.54 1.30; Ga 39: 3.58 -0.21 0.64; Ga 1: -1.42 -2.32 -0.28; O 172: 0.01 -2.38 -1.44; O 110: 0.57 2.70 0.31; O 116: 3.48 1.26 -3.83; O 151: -1.82 1.58 1.42; O 139: 1.60 3.36 -2.84; Ga 68: 1.84 1.87 1.39; Ga 63: 0.98 3.76 -1.12; O 135: -1.81 2.19 -1.31; Ga 2: 4.72 2.63 -0.33; O 161: -0.07 -0.69 3.48; O 90: 4.42 3.34 -2.09; Ga 58: -1.34 0.71 3.03; O 98: 0.18 2.01 2.87; O 108: 2.15 -2.68 2.17; Ga 18: -0.74 3.23 1.64; O 103: 0.32 0.86 -4.53; Ga 50: -0.91 -0.24 -3.63; O 173: -2.60 -0.76 2.85; O 164: 2.46 4.78 -0.77; Ga 29: 5.01 2.47 -3.58; O 97: 2.22 -2.77 -2.63; O 72: 6.07 1.56 -0.75; Ga 10: -2.31 -1.67 -6.21; Ga 51: 0.10 2.13 -5.98; O 84: -1.28 -1.82 -4.51", "electrons": "one more than O²⁻, OH⁻, H⁻ and H₂ need", "spin's_spread": {"r²SCAN": 0.025, "LAK": 0.026, "HSE06": 0.022}, "atom_with_the_most_spin_in_its_sphere": {"r²SCAN": "Ga 50", "LAK": "Ga 50", "HSE06": "Ga 50"}, "nuclei,_which_are_any_H_and_the_atoms_with_the_most_spin_or_contact_density": [{"nucleus": "¹H of atom 179", "neighbours_(and_how_many_O_each_metal_has)": "Ga at 1.58 Å (3 O); nearest O at 2.54 and 2.59 Å", "spin_in_s,_p_and_d": {"r²SCAN": "0.006 0.000 0.000", "LAK": "0.005 0.000 0.000", "HSE06": "0.005 0.000 0.000"}, "isotropic_coupling_MHz": {"r²SCAN": 21.7, "LAK": 20.9, "HSE06": 17.5}, "principal_values_MHz": {"r²SCAN": [19.7, 19.8, 25.6], "LAK": [18.9, 19.0, 24.7], "HSE06": [15.3, 15.5, 21.8]}}, {"nucleus": "¹H of atom 180", "neighbours_(and_how_many_O_each_metal_has)": "nearest O at 0.991 and 1.82 Å; its O has Ga at 1.87 Å (4 O), Ga at 1.96 Å (5 O)", "spin_in_s,_p_and_d": {"r²SCAN": "0.005 0.000 0.000", "LAK": "0.006 0.000 0.000", "HSE06": "0.005 0.000 0.000"}, "isotropic_coupling_MHz": {"r²SCAN": 22.1, "LAK": 23.4, "HSE06": 21.2}, "principal_values_MHz": {"r²SCAN": [19.2, 20.1, 27.0], "LAK": [20.4, 21.3, 28.4], "HSE06": [18.3, 19.3, 26.0]}}, {"nucleus": "⁶⁹Ga of atom 50", "neighbours": "O at 1.84, 1.85 and 1.89 Å; nearest metal Ga at 3.17 Å", "from_the_defect_Å": 3.75, "in_the_perfect_film": "O at 1.82, 1.83, 1.84 and 1.90 Å; nearest metal Ga at 2.88 Å", "moved_from_there_Å": 0.26, "spin_in_s,_p_and_d": {"r²SCAN": "0.147 0.133 0.002", "LAK": "0.149 0.130 0.001", "HSE06": "0.150 0.134 0.006"}, "isotropic_coupling_MHz": {"r²SCAN": 2867, "LAK": 2948, "HSE06": 2897}, "principal_values_MHz": {"r²SCAN": [2785, 2786, 3031], "LAK": [2862, 2863, 3120], "HSE06": [2812, 2813, 3064]}}, {"nucleus": "¹⁷O of atom 103", "neighbours_(and_how_many_O_each_metal_has)": "Ga at 1.86 Å (5 O), Ga at 1.89 Å (3 O), Ga at 1.93 Å (5 O)", "from_the_defect_Å": 3.71, "in_the_perfect_film": "Ga at 1.84 Å (4 O), Ga at 1.87 Å (6 O), Ga at 1.87 Å (5 O)", "moved_from_there_Å": 0.35, "spin_in_s,_p_and_d": {"r²SCAN": "0.008 0.049 0.000", "LAK": "0.008 0.052 0.000", "HSE06": "0.009 0.046 0.000"}, "isotropic_coupling_MHz": {"r²SCAN": -75.4, "LAK": -76.9, "HSE06": -75.4}, "principal_values_MHz": {"r²SCAN": [-65.0, -65.5, -95.6], "LAK": [-66.9, -67.2, -96.7], "HSE06": [-65.0, -65.9, -95.3]}}, {"nucleus": "¹⁷O of atom 84", "neighbours_(and_how_many_O_each_metal_has)": "Ga at 1.85 Å (3 O), Ga at 1.89 Å (5 O), Ga at 1.99 Å (5 O)", "from_the_defect_Å": 5.03, "in_the_perfect_film": "Ga at 1.83 Å (4 O), Ga at 1.90 Å (5 O), Ga at 2.04 Å (5 O)", "moved_from_there_Å": 0.11, "spin_in_s,_p_and_d": {"r²SCAN": "0.007 0.046 0.000", "LAK": "0.007 0.050 0.000", "HSE06": "0.007 0.045 0.000"}, "isotropic_coupling_MHz": {"r²SCAN": -66.5, "LAK": -67.2, "HSE06": -65.5}, "principal_values_MHz": {"r²SCAN": [-56.2, -57.2, -86.2], "LAK": [-57.2, -57.9, -86.5], "HSE06": [-55.3, -56.3, -84.8]}}, {"nucleus": "⁶⁹Ga of atom 14", "neighbours": "O at 1.86, 1.87, 1.88 and 1.92 Å; nearest metal Ga at 2.87 Å", "from_the_defect_Å": 2.36, "in_the_perfect_film": "O at 1.82, 1.83, 1.88 and 1.90 Å; nearest metal Ga at 3.07 Å", "moved_from_there_Å": 0.67, "spin_in_s,_p_and_d": {"r²SCAN": "0.011 0.010 0.007", "LAK": "0.009 0.007 0.007", "HSE06": "0.010 0.011 0.008"}, "isotropic_coupling_MHz": {"r²SCAN": 211, "LAK": 180, "HSE06": 188}, "principal_values_MHz": {"r²SCAN": [200, 203, 231], "LAK": [168, 172, 201], "HSE06": [176, 180, 208]}}, {"nucleus": "⁶⁹Ga of atom 51", "neighbours": "O at 1.89, 1.93, 1.96, 1.96 and 2.00 Å; nearest metal Ga at 2.89 Å", "from_the_defect_Å": 5.22, "in_the_perfect_film": "O at 1.87, 1.91, 1.96, 1.97, 2.02 and 2.22 Å; nearest metal Ga at 2.95 Å", "moved_from_there_Å": 0.17, "spin_in_s,_p_and_d": {"r²SCAN": "0.004 0.004 0.002", "LAK": "0.004 0.005 0.002", "HSE06": "0.004 0.004 0.002"}, "isotropic_coupling_MHz": {"r²SCAN": 86.1, "LAK": 78.0, "HSE06": 74.9}, "principal_values_MHz": {"r²SCAN": [82.5, 82.6, 93.3], "LAK": [74.2, 74.2, 85.6], "HSE06": [71.3, 71.4, 81.9]}}, {"nucleus": "⁶⁹Ga of atom 10", "neighbours": "O at 1.87, 1.91, 1.96, 1.97 and 1.99 Å; nearest metal Ga at 2.87 Å", "from_the_defect_Å": 6.83, "in_the_perfect_film": "O at 1.87, 1.91, 1.95, 1.96 and 2.04 Å; nearest metal Ga at 2.87 Å", "moved_from_there_Å": 0.04, "spin_in_s,_p_and_d": {"r²SCAN": "0.004 0.002 0.001", "LAK": "0.004 0.002 0.001", "HSE06": "0.004 0.002 0.001"}, "isotropic_coupling_MHz": {"r²SCAN": 88.9, "LAK": 78.9, "HSE06": 72.7}, "principal_values_MHz": {"r²SCAN": [86.7, 86.8, 93.1], "LAK": [76.5, 76.6, 83.5], "HSE06": [70.6, 70.7, 76.7]}}], "ESR_pattern's_standard_deviation_mT": {"whole": {"r²SCAN": 115.1, "LAK": 118.2, "HSE06": 116.2}, "without_the_nucleus_that_adds_most": {"r²SCAN": 10.5, "LAK": 9.2, "HSE06": 9.2}}, "run_times": ["r²SCAN single point with spin, and hyperfine couplings, in VASP (181 atoms): 1,715 s on 16 vCPUs (AMD EPYC).", "LAK single point with spin, and hyperfine couplings, in VASP (181 atoms): 1,944 s on 16 vCPUs (AMD EPYC).", "HSE06 single point with spin, and hyperfine couplings, in VASP (181 atoms): 2,460 s on 32 vCPUs (Intel Xeon)."]}